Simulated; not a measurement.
{"material": "amorphous Hf₀.₉Si₀.₁O₁.₄₅N₀.₃₆ on SiGe", "family": "amorphous insulators on silicon, germanium and other cubic channels", "design": {"channel": "SiGe", "host": "Hf", "guest": "Si", "share": 0.1, "nitrogen": 0.2}, "what": "one periodic stack of amorphous Hf₀.₉Si₀.₁O₁.₄₅N₀.₃₆ and SiGe(001), with two interfaces", "formula": "Hf38Ge44N18O73Si48", "method": "A stack is periodic, with two abrupt interfaces on SiGe(001), and has no native oxide, interlayer, hydrogen or fixed charge. The insulator has just enough extra anions to take the electrons of the faces' cut bonds. The channel is an unstrained, ordered cell of eight atoms, and not a random alloy. The insulator was melted and quenched between the faces by the learned potential PET-MAD, with every mass set to 25 u, under restraints that keep the channel whole, its back bonds free of anions, the anions apart and the film unpolarised. Then r²SCAN relaxed it for up to about eight steps at one k-point, with the channel's inner planes held, and lined up the two sides by the potentials at their atoms. The insulator's edges are medians over 6 cells of the glass alone, which PET-MAD quenched and r²SCAN relaxed. They are from PBE0 with 1/ε∞ of exact exchange, in one snapshot of PET-MAD's zero-point and 300 K vibrations. The channel's edges are HSE06's at r²SCAN's lattice, with the valence edge raised as spin–orbit coupling raises r²SCAN's. The code is our DFT code, but for the channel's lattice and spin–orbit shift and the glass's ε∞, which are VASP's.", "check_against_measurements": {"summary": "This method failed its check, against internal photoemission from one group on 12 channels and photoemission from seven groups on silicon. Between channels, a change in the insulator's conduction edge over the channel's valence edge was 0.68 eV off (root mean square), where 0.5 was allowed and predicting no change gives 0.70. A change of insulator was 0.69 eV off for electrons, against 0.64, and 0.87 for holes, against 0.92. Without silica, both were about twice as far off as predicting no change. Against internal photoemission, the conduction edges of insulators other than silica lay 0.5 eV too low on silicon, on average, and 0.5 eV too high on germanium. Barriers for holes were 0.7 eV too high on average, and Al₂O₃'s and HfO₂'s on silicon 0.9 to 2.3 eV too high. Nine of the alloy channels weren't compared, SiGe among them. The channel's gap, which the barrier for electrons subtracts, is unchecked, as are the density, the permittivity and the bonds.", "properties": {}}, "caveats": ["The potential feels no long-range field, and it sets where the ions near the interface end up, and so the interface's dipole. Melting eight pairs again in r²SCAN moved their mean barriers by up to 0.7 eV, and the standard errors leave that out.", "A stack has a gap if r²SCAN gives it over 0.3 eV at its one k-point. The others are averaged in, and the mean is unsound if they are the majority.", "By our own rule, a cell is partly crystallised if its cations' strongest Bragg peak is over half a perfect crystal's. Glassy ones have 0.15 to 0.4 of it, and some lie between.", "The hybrid's gaps of these glasses can miss those of real films by about 2 eV either way. Silica's is 9.9 eV against a measured 8.9 (Afanas'ev and Stesmans, 2000)."], "this_stack": {"electron_barrier_ev": 1.698, "hole_barrier_ev": 2.362, "r2scan_gap_at_one_k_point_ev": 0.595}, "mean_of_all_stacks": {"electron_barrier_ev": 1.6, "hole_barrier_ev": 2.46, "percent_with_a_gap": 90.0}, "partly_crystallised": false, "strongest_bragg_peak_of_the_cations": 0.22, "mean_atom_of_the_channel_faces": {"bonds_to_insulator_anions": 1.938, "bonds_to_insulator_cations": 0.125, "bonds_along_the_face": 0.0, "share_with_under_four_bonds": 0.062}, "largest_force_left_ev_angstrom": 0.053, "quench_ps": 13.8, "structure_from_learned_potential": {"lattice_angstrom": [[11.106, 0.0, 0.0], [0.0, 11.106, 0.0], [0.0, 0.0, 29.505]], "sites_fractional": [["Si", 0.9798, 0.9678, 0.4721], ["Ge", 0.2697, 0.2944, 0.4778], ["Si", 0.0136, 0.5036, 0.4708], ["Ge", 0.2774, 0.7745, 0.4679], ["Si", 0.478, 0.975, 0.4704], ["Ge", 0.7942, 0.2977, 0.4786], ["Si", 0.4838, 0.4737, 0.4716], ["Ge", 0.7575, 0.7567, 0.4673], ["Si", 0.1255, 0.3777, 0.4231], ["Ge", 0.3768, 0.1331, 0.4298], ["Si", 0.1201, 0.8705, 0.4232], ["Ge", 0.3913, 0.6246, 0.4235], ["Si", 0.623, 0.367, 0.4261], ["Ge", 0.8907, 0.1341, 0.4302], ["Si", 0.6153, 0.8733, 0.4203], ["Ge", 0.886, 0.6206, 0.4232], ["Si", 0.0068, 0.25, 0.3774], ["Ge", 0.2467, 0.0072, 0.3795], ["Si", 0.0036, 0.7478, 0.3754], ["Ge", 0.2502, 0.5052, 0.3775], ["Si", 0.5043, 0.2444, 0.3778], ["Ge", 0.7502, 0.0091, 0.3799], ["Si", 0.5042, 0.749, 0.3738], ["Ge", 0.7439, 0.4998, 0.3784], ["Si", 0.1223, 0.125, 0.3294], ["Ge", 0.3778, 0.375, 0.3294], ["Si", 0.1223, 0.625, 0.3294], ["Ge", 0.3778, 0.875, 0.3294], ["Si", 0.6223, 0.125, 0.3294], ["Ge", 0.8778, 0.375, 0.3294], ["Si", 0.6223, 0.625, 0.3294], ["Ge", 0.8778, 0.875, 0.3294], ["Si", 0.0027, 0.0, 0.2823], ["Ge", 0.2472, 0.25, 0.2823], ["Si", 0.0027, 0.5, 0.2823], ["Ge", 0.2472, 0.75, 0.2823], ["Si", 0.5027, 0.0, 0.2823], ["Ge", 0.7472, 0.25, 0.2823], ["Si", 0.5027, 0.5, 0.2823], ["Ge", 0.7472, 0.75, 0.2823], ["Si", 0.1223, 0.375, 0.2353], ["Ge", 0.3778, 0.125, 0.2353], ["Si", 0.1223, 0.875, 0.2353], ["Ge", 0.3778, 0.625, 0.2353], ["Si", 0.6223, 0.375, 0.2353], ["Ge", 0.8778, 0.125, 0.2353], ["Si", 0.6223, 0.875, 0.2353], ["Ge", 0.8778, 0.625, 0.2353], ["Si", 0.0027, 0.25, 0.1882], ["Ge", 0.2472, 0.0, 0.1882], ["Si", 0.0027, 0.75, 0.1882], ["Ge", 0.2472, 0.5, 0.1882], ["Si", 0.5027, 0.25, 0.1882], ["Ge", 0.7472, 0.0, 0.1882], ["Si", 0.5027, 0.75, 0.1882], ["Ge", 0.7472, 0.5, 0.1882], ["Si", 0.1223, 0.125, 0.1412], ["Ge", 0.3778, 0.375, 0.1412], ["Si", 0.1223, 0.625, 0.1412], ["Ge", 0.3778, 0.875, 0.1412], ["Si", 0.6223, 0.125, 0.1412], ["Ge", 0.8778, 0.375, 0.1412], ["Si", 0.6223, 0.625, 0.1412], ["Ge", 0.8778, 0.875, 0.1412], ["Si", 0.0049, 0.9983, 0.0912], ["Ge", 0.2481, 0.2503, 0.0951], ["Si", 0.0045, 0.4977, 0.0934], ["Ge", 0.2508, 0.7498, 0.0914], ["Si", 0.4936, 0.0056, 0.0956], ["Ge", 0.7475, 0.254, 0.0913], ["Si", 0.5035, 0.4996, 0.0916], ["Ge", 0.7498, 0.7476, 0.0947], ["Si", 0.1255, 0.3695, 0.0471], ["Ge", 0.3775, 0.1346, 0.046], ["Si", 0.1268, 0.8719, 0.0414], ["Ge", 0.3823, 0.6262, 0.0428], ["Si", 0.6256, 0.3814, 0.0414], ["Ge", 0.88, 0.128, 0.0446], ["Si", 0.6075, 0.8697, 0.0547], ["Ge", 0.8842, 0.6265, 0.0473], ["Si", 0.0168, 0.2463, 0.9962], ["Ge", 0.2346, 0.0271, 0.9938], ["Si", 0.0162, 0.7319, 0.9958], ["Ge", 0.2302, 0.5145, 0.9978], ["Si", 0.5177, 0.2372, 0.9983], ["Ge", 0.7124, 0.0082, 0.0096], ["Si", 0.5245, 0.7416, 0.9992], ["Ge", 0.7425, 0.5329, 0.9939], ["O", 0.1058, 0.6853, 0.8654], ["N", 0.9813, 0.3462, 0.9573], ["O", 0.9078, 0.9759, 0.8186], ["O", 0.3274, 0.7655, 0.8596], ["N", 0.0639, 0.6261, 0.6651], ["O", 0.046, 0.0256, 0.6199], ["O", 0.5422, 0.287, 0.8064], ["Hf", 0.6969, 0.9329, 0.5367], ["Hf", 0.7655, 0.7536, 0.9337], ["N", 0.3776, 0.8846, 0.4996], ["Hf", 0.3749, 0.3778, 0.9019], ["O", 0.071, 0.9661, 0.8922], ["Hf", 0.3821, 0.8224, 0.5691], ["O", 0.8069, 0.0231, 0.5736], ["O", 0.113, 0.5912, 0.494], ["N", 0.3553, 0.4278, 0.4992], ["Hf", 0.8546, 0.1646, 0.8359], ["O", 0.1305, 0.4426, 0.5575], ["O", 0.2397, 0.6753, 0.7891], ["Si", 0.7188, 0.7089, 0.8391], ["Hf", 0.6021, 0.8447, 0.6469], ["Hf", 0.6881, 0.486, 0.6615], ["Hf", 0.8518, 0.3847, 0.5805], ["Hf", 0.8636, 0.9809, 0.6333], ["O", 0.8386, 0.155, 0.7679], ["O", 0.1084, 0.854, 0.7916], ["O", 0.768, 0.2719, 0.5358], ["O", 0.5948, 0.5192, 0.5022], ["O", 0.9151, 0.1015, 0.6834], ["O", 0.4253, 0.7768, 0.7546], ["O", 0.4566, 0.4977, 0.7726], ["O", 0.4371, 0.6521, 0.5529], ["N", 0.811, 0.5431, 0.9321], ["O", 0.0629, 0.9782, 0.517], ["Hf", 0.2677, 0.468, 0.7686], ["Hf", 0.0855, 0.1808, 0.6521], ["Hf", 0.4794, 0.613, 0.7228], ["Hf", 0.5101, 0.1242, 0.8292], ["Hf", 0.2314, 0.1534, 0.7558], ["O", 0.4921, 0.9585, 0.6878], ["O", 0.7789, 0.3407, 0.8307], ["O", 0.0114, 0.2625, 0.5893], ["O", 0.5246, 0.0175, 0.896], ["N", 0.8427, 0.3738, 0.651], ["N", 0.7057, 0.747, 0.5258], ["Hf", 0.0898, 0.712, 0.7408], ["Hf", 0.5681, 0.8997, 0.7573], ["N", 0.0136, 0.4392, 0.8575], ["Hf", 0.9826, 0.4772, 0.6986], ["N", 0.8561, 0.4148, 0.7494], ["N", 0.0786, 0.5244, 0.7574], ["O", 0.5822, 0.0345, 0.5028], ["O", 0.6939, 0.2761, 0.9172], ["Hf", 0.9489, 0.9891, 0.9457], ["Si", 0.2372, 0.6498, 0.8455], ["Hf", 0.9188, 0.6814, 0.6266], ["O", 0.2076, 0.8057, 0.6963], ["O", 0.2836, 0.512, 0.8465], ["N", 0.7567, 0.9405, 0.9526], ["O", 0.6071, 0.7613, 0.7084], ["O", 0.2805, 0.0223, 0.9362], ["N", 0.2108, 0.7365, 0.5748], ["O", 0.2195, 0.2842, 0.6192], ["O", 0.0402, 0.1889, 0.848], ["Hf", 0.6783, 0.0964, 0.9188], ["O", 0.0426, 0.3082, 0.6964], ["Hf", 0.4787, 0.8459, 0.8913], ["O", 0.5054, 0.479, 0.6692], ["O", 0.5604, 0.8874, 0.5813], ["O", 0.314, 0.989, 0.7442], ["Hf", 0.2162, 0.1118, 0.8828], ["O", 0.4755, 0.924, 0.8189], ["Hf", 0.5711, 0.1402, 0.6913], ["O", 0.1938, 0.2951, 0.8923], ["Hf", 0.8389, 0.2626, 0.71], ["Hf", 0.3524, 0.3822, 0.6624], ["Hf", 0.7891, 0.7466, 0.7287], ["O", 0.2245, 0.1048, 0.6832], ["O", 0.74, 0.5624, 0.8297], ["O", 0.0836, 0.1155, 0.9749], ["O", 0.6848, 0.0346, 0.653], ["O", 0.7897, 0.8206, 0.6528], ["O", 0.4038, 0.7788, 0.6421], ["Hf", 0.1145, 0.9059, 0.5748], ["Hf", 0.9217, 0.5082, 0.8014], ["O", 0.5418, 0.0831, 0.7585], ["Si", 0.1053, 0.322, 0.8485], ["O", 0.6837, 0.1053, 0.8461], ["O", 0.0933, 0.6097, 0.9766], ["O", 0.295, 0.3175, 0.7259], ["O", 0.8946, 0.5603, 0.5808], ["Hf", 0.9961, 0.4942, 0.9253], ["O", 0.3018, 0.5136, 0.6114], ["N", 0.6281, 0.7488, 0.8823], ["O", 0.8491, 0.7528, 0.8632], ["O", 0.2788, 0.9567, 0.6043], ["O", 0.4401, 0.3003, 0.9583], ["O", 0.2669, 0.4831, 0.9414], ["O", 0.8494, 0.9004, 0.4845], ["O", 0.9594, 0.8336, 0.5951], ["O", 0.3862, 0.2053, 0.8718], ["Hf", 0.2541, 0.5653, 0.5433], ["O", 0.9132, 0.4163, 0.4975], ["O", 0.8323, 0.6052, 0.6821], ["O", 0.0726, 0.0993, 0.7536], ["N", 0.6584, 0.2944, 0.7136], ["O", 0.6786, 0.456, 0.5915], ["O", 0.457, 0.8076, 0.9569], ["O", 0.1917, 0.3125, 0.8023], ["Hf", 0.0078, 0.8411, 0.8496], ["O", 0.9139, 0.6835, 0.7763], ["Hf", 0.6502, 0.3974, 0.7726], ["Hf", 0.6148, 0.6119, 0.56], ["Hf", 0.7007, 0.4287, 0.8873], ["O", 0.7503, 0.9289, 0.7384], ["O", 0.2008, 0.2301, 0.5285], ["N", 0.9516, 0.8005, 0.9505], ["Hf", 0.9268, 0.9969, 0.7513], ["Si", 0.1451, 0.3054, 0.5708], ["O", 0.8651, 0.0991, 0.9031], ["O", 0.682, 0.7679, 0.791], ["O", 0.9571, 0.8357, 0.716], ["O", 0.451, 0.2289, 0.658], ["O", 0.2662, 0.0506, 0.822], ["N", 0.3018, 0.5545, 0.7038], ["O", 0.5285, 0.4603, 0.8875], ["Hf", 0.312, 0.9405, 0.6749], ["Hf", 0.2456, 0.6554, 0.649], ["N", 0.6545, 0.6737, 0.9825], ["Hf", 0.3041, 0.8663, 0.7941], ["O", 0.655, 0.5507, 0.7313], ["N", 0.6124, 0.1236, 0.9848], ["O", 0.6355, 0.6631, 0.6266]]}, "structure_after_r2scan": {"lattice_angstrom": [[11.106, 0.0, 0.0], [0.0, 11.106, 0.0], [0.0, 0.0, 29.505]], "sites_fractional": [["Si", 0.9737, 0.9693, 0.472], ["Ge", 0.268, 0.2899, 0.477], ["Si", 0.0126, 0.5014, 0.4704], ["Ge", 0.2784, 0.7872, 0.4614], ["Si", 0.477, 0.9757, 0.4701], ["Ge", 0.7905, 0.2978, 0.4777], ["Si", 0.4825, 0.4693, 0.4723], ["Ge", 0.7543, 0.7566, 0.4675], ["Si", 0.1245, 0.3745, 0.4234], ["Ge", 0.3771, 0.1338, 0.4299], ["Si", 0.11, 0.8739, 0.4218], ["Ge", 0.389, 0.6229, 0.4246], ["Si", 0.6214, 0.3674, 0.4255], ["Ge", 0.888, 0.1361, 0.4305], ["Si", 0.614, 0.8729, 0.4206], ["Ge", 0.8836, 0.6221, 0.4243], ["Si", 0.006, 0.2496, 0.377], ["Ge", 0.2477, 0.0062, 0.3793], ["Si", 0.0002, 0.7456, 0.3746], ["Ge", 0.2488, 0.5033, 0.3776], ["Si", 0.5039, 0.2442, 0.3771], ["Ge", 0.7494, 0.0075, 0.3797], ["Si", 0.5027, 0.7487, 0.374], ["Ge", 0.7439, 0.4996, 0.3782], ["Si", 0.1223, 0.125, 0.3294], ["Ge", 0.3778, 0.375, 0.3294], ["Si", 0.1223, 0.625, 0.3294], ["Ge", 0.3778, 0.875, 0.3294], ["Si", 0.6223, 0.125, 0.3294], ["Ge", 0.8778, 0.375, 0.3294], ["Si", 0.6223, 0.625, 0.3294], ["Ge", 0.8778, 0.875, 0.3294], ["Si", 0.0027, 0.0, 0.2823], ["Ge", 0.2472, 0.25, 0.2823], ["Si", 0.0027, 0.5, 0.2823], ["Ge", 0.2472, 0.75, 0.2823], ["Si", 0.5027, 0.0, 0.2823], ["Ge", 0.7472, 0.25, 0.2823], ["Si", 0.5027, 0.5, 0.2823], ["Ge", 0.7472, 0.75, 0.2823], ["Si", 0.1223, 0.375, 0.2353], ["Ge", 0.3778, 0.125, 0.2353], ["Si", 0.1223, 0.875, 0.2353], ["Ge", 0.3778, 0.625, 0.2353], ["Si", 0.6223, 0.375, 0.2353], ["Ge", 0.8778, 0.125, 0.2353], ["Si", 0.6223, 0.875, 0.2353], ["Ge", 0.8778, 0.625, 0.2353], ["Si", 0.0027, 0.25, 0.1882], ["Ge", 0.2472, 0.0, 0.1882], ["Si", 0.0027, 0.75, 0.1882], ["Ge", 0.2472, 0.5, 0.1882], ["Si", 0.5027, 0.25, 0.1882], ["Ge", 0.7472, 0.0, 0.1882], ["Si", 0.5027, 0.75, 0.1882], ["Ge", 0.7472, 0.5, 0.1882], ["Si", 0.1223, 0.125, 0.1412], ["Ge", 0.3778, 0.375, 0.1412], ["Si", 0.1223, 0.625, 0.1412], ["Ge", 0.3778, 0.875, 0.1412], ["Si", 0.6223, 0.125, 0.1412], ["Ge", 0.8778, 0.375, 0.1412], ["Si", 0.6223, 0.625, 0.1412], ["Ge", 0.8778, 0.875, 0.1412], ["Si", 0.0028, 0.9997, 0.0914], ["Ge", 0.2471, 0.2516, 0.0956], ["Si", 0.0033, 0.4985, 0.0937], ["Ge", 0.2501, 0.7503, 0.0919], ["Si", 0.4921, 0.0057, 0.0958], ["Ge", 0.7449, 0.2549, 0.0923], ["Si", 0.5016, 0.5003, 0.0919], ["Ge", 0.7481, 0.7486, 0.0949], ["Si", 0.1222, 0.3678, 0.0475], ["Ge", 0.375, 0.135, 0.0462], ["Si", 0.1238, 0.8708, 0.0416], ["Ge", 0.3791, 0.6259, 0.0428], ["Si", 0.6223, 0.3803, 0.042], ["Ge", 0.875, 0.1275, 0.0452], ["Si", 0.6048, 0.8689, 0.0545], ["Ge", 0.8824, 0.6274, 0.047], ["Si", 0.0124, 0.2437, 0.998], ["Ge", 0.2307, 0.0265, 0.9952], ["Si", 0.0154, 0.7303, 0.9951], ["Ge", 0.2278, 0.511, 0.9986], ["Si", 0.5157, 0.236, 0.9987], ["Ge", 0.7089, 0.0082, 0.0105], ["Si", 0.5212, 0.7412, 0.9994], ["Ge", 0.739, 0.5318, 0.995], ["O", 0.1026, 0.6805, 0.8654], ["N", 0.9818, 0.3445, 0.9586], ["O", 0.9037, 0.9707, 0.8199], ["O", 0.3236, 0.7601, 0.8593], ["N", 0.0611, 0.6201, 0.6659], ["O", 0.0415, 0.0195, 0.6191], ["O", 0.5378, 0.2792, 0.805], ["Hf", 0.6926, 0.9302, 0.5367], ["Hf", 0.7621, 0.7519, 0.9345], ["N", 0.372, 0.8843, 0.4981], ["Hf", 0.3725, 0.3734, 0.9021], ["O", 0.0701, 0.9624, 0.8926], ["Hf", 0.3786, 0.8187, 0.5686], ["O", 0.8023, 0.0137, 0.5754], ["O", 0.1151, 0.5863, 0.4939], ["N", 0.3539, 0.4223, 0.4991], ["Hf", 0.8488, 0.1593, 0.8362], ["O", 0.1301, 0.4341, 0.5567], ["O", 0.2341, 0.6698, 0.7889], ["Si", 0.7161, 0.7052, 0.8399], ["Hf", 0.5977, 0.8369, 0.6465], ["Hf", 0.6859, 0.4705, 0.6624], ["Hf", 0.8506, 0.3778, 0.5799], ["Hf", 0.8612, 0.971, 0.6347], ["O", 0.8341, 0.1462, 0.7684], ["O", 0.1026, 0.8493, 0.7916], ["O", 0.7664, 0.2666, 0.5348], ["O", 0.5922, 0.5083, 0.5046], ["O", 0.9168, 0.0901, 0.6848], ["O", 0.4202, 0.7711, 0.7539], ["O", 0.4523, 0.4938, 0.7725], ["O", 0.4335, 0.6491, 0.5514], ["N", 0.8066, 0.5368, 0.9337], ["O", 0.0584, 0.9737, 0.5167], ["Hf", 0.2624, 0.4619, 0.7687], ["Hf", 0.0815, 0.1734, 0.6509], ["Hf", 0.4761, 0.6064, 0.7223], ["Hf", 0.5045, 0.1174, 0.8291], ["Hf", 0.226, 0.1484, 0.7557], ["O", 0.4875, 0.9531, 0.6872], ["O", 0.7748, 0.3367, 0.8295], ["O", 0.0102, 0.2544, 0.5881], ["O", 0.5191, 0.012, 0.8961], ["N", 0.8411, 0.3613, 0.6504], ["N", 0.7029, 0.7428, 0.5261], ["Hf", 0.0842, 0.7057, 0.7402], ["Hf", 0.5652, 0.8927, 0.7575], ["N", 0.0079, 0.4349, 0.8585], ["Hf", 0.98, 0.4677, 0.6982], ["N", 0.8528, 0.4057, 0.7489], ["N", 0.0741, 0.518, 0.7568], ["O", 0.5763, 0.0334, 0.5045], ["O", 0.6961, 0.2693, 0.9153], ["Hf", 0.9484, 0.9856, 0.9459], ["Si", 0.2336, 0.6449, 0.8452], ["Hf", 0.9164, 0.6726, 0.6266], ["O", 0.2039, 0.8004, 0.6965], ["O", 0.2805, 0.5072, 0.8466], ["N", 0.7556, 0.9367, 0.9546], ["O", 0.6022, 0.7556, 0.7085], ["O", 0.2759, 0.0258, 0.9376], ["N", 0.2094, 0.7318, 0.572], ["O", 0.2175, 0.2759, 0.6184], ["O", 0.0355, 0.1845, 0.8495], ["Hf", 0.6741, 0.0895, 0.919], ["O", 0.0385, 0.2979, 0.6966], ["Hf", 0.4746, 0.8406, 0.8905], ["O", 0.5019, 0.4692, 0.6699], ["O", 0.5568, 0.8834, 0.5815], ["O", 0.31, 0.9841, 0.744], ["Hf", 0.213, 0.1084, 0.8824], ["O", 0.4725, 0.9168, 0.8189], ["Hf", 0.5675, 0.1335, 0.6915], ["O", 0.1909, 0.2913, 0.8929], ["Hf", 0.8374, 0.2512, 0.71], ["Hf", 0.348, 0.3762, 0.6623], ["Hf", 0.7831, 0.7354, 0.7282], ["O", 0.2179, 0.0987, 0.6836], ["O", 0.7399, 0.559, 0.8315], ["O", 0.0775, 0.1111, 0.9774], ["O", 0.6846, 0.0289, 0.655], ["O", 0.7848, 0.8103, 0.6527], ["O", 0.3979, 0.7743, 0.6416], ["Hf", 0.1099, 0.9001, 0.5741], ["Hf", 0.9169, 0.4999, 0.8012], ["O", 0.5409, 0.0762, 0.7583], ["Si", 0.1002, 0.3178, 0.8496], ["O", 0.6783, 0.1007, 0.8462], ["O", 0.0923, 0.607, 0.9772], ["O", 0.2901, 0.3132, 0.7262], ["O", 0.8989, 0.5515, 0.5808], ["Hf", 0.9916, 0.492, 0.9262], ["O", 0.2982, 0.5077, 0.6114], ["N", 0.6258, 0.7459, 0.8831], ["O", 0.8455, 0.7511, 0.8636], ["O", 0.2733, 0.9505, 0.604], ["O", 0.4386, 0.2972, 0.9584], ["O", 0.2679, 0.4802, 0.9426], ["O", 0.8439, 0.9018, 0.485], ["O", 0.9591, 0.8255, 0.5966], ["O", 0.3837, 0.2023, 0.8718], ["Hf", 0.2533, 0.5562, 0.5431], ["O", 0.9104, 0.4152, 0.497], ["O", 0.829, 0.5934, 0.6811], ["O", 0.0685, 0.0923, 0.7562], ["N", 0.6567, 0.2913, 0.7122], ["O", 0.6803, 0.4528, 0.5923], ["O", 0.4546, 0.8046, 0.9564], ["O", 0.1851, 0.308, 0.8028], ["Hf", 0.0055, 0.8372, 0.8503], ["O", 0.9087, 0.6753, 0.7755], ["Hf", 0.6458, 0.3908, 0.7721], ["Hf", 0.6117, 0.6081, 0.5604], ["Hf", 0.6988, 0.4242, 0.8872], ["O", 0.7475, 0.9186, 0.7394], ["O", 0.2009, 0.2224, 0.5275], ["N", 0.9506, 0.7955, 0.9495], ["Hf", 0.924, 0.9872, 0.7524], ["Si", 0.144, 0.2966, 0.5699], ["O", 0.8614, 0.0909, 0.9032], ["O", 0.6763, 0.7587, 0.7913], ["O", 0.9522, 0.8279, 0.7155], ["O", 0.4469, 0.2229, 0.6591], ["O", 0.2668, 0.0457, 0.8223], ["N", 0.298, 0.5496, 0.7033], ["O", 0.5271, 0.4541, 0.8877], ["Hf", 0.3076, 0.9356, 0.6749], ["Hf", 0.2424, 0.6503, 0.649], ["N", 0.6502, 0.6713, 0.9829], ["Hf", 0.3001, 0.8603, 0.7932], ["O", 0.6532, 0.5459, 0.7311], ["N", 0.6107, 0.1231, 0.9846], ["O", 0.6247, 0.6587, 0.6266]]}, "definitions": "The barrier for holes is the channel's valence edge less the insulator's, and that for electrons is the insulator's conduction edge less the channel's. By our own rule, the glass's valence edge passes over one filled level for every 20 anions, which in oxides usually puts it 0.2 to 0.7 eV under the highest, and with nitrogen can put it further. Its conduction edge passes over up to as many empty levels that are spread over fewer than ten atoms.", "run_times": ["r²SCAN and HSE06 on the channel's crystal in our DFT code (8 atoms): 40 s on 16 vCPUs (AMD EPYC).", "melt, quench and vibrations of the glass with PET-MAD, 6 runs (107 atoms): 871 to 2,624 s each on 4 vCPUs (AMD EPYC, Intel Xeon).", "r²SCAN relaxation of the glass in our DFT code, 6 runs (107 atoms): 244 to 1,054 s each on 16 vCPUs (AMD EPYC, Intel Xeon).", "levels of the glass in our DFT code, once with HSE06 and twice with dielectric-dependent PBE0, 6 runs (107 atoms): 476 to 722 s each on 16 vCPUs (AMD EPYC, Intel Xeon).", "melt and quench of the insulator on the channel with PET-MAD, 10 runs (221 atoms): 523 to 1,622 s each on 16 vCPUs (AMD EPYC, Intel Xeon).", "r²SCAN relaxation of the stack in our DFT code, 10 runs (221 atoms): 189 to 489 s each on 16 vCPUs (AMD EPYC)."]}